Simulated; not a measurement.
{"formula": "RhPtZn6", "space_group": "Fmmm", "property": "orbital make-up of the electronic states", "method": {"name": "r²SCAN, with Löwdin's projections of the states", "program": "our DFT code", "known_error": "In our tests on 61 crystals, our DFT code and VASP agreed within 0.05 eV on a centre and 1 point on a share nine times in ten, but another choice of orbitals often changes a share by 10 to 60% of itself, and typically moves a centre by 0.1 eV, or by 0.3 for an early metal's d and 0.7 for a metal's p."}, "notes": ["Our DFT code projects the states on free atoms' orbitals, made orthogonal by Löwdin's method, and our own script averages over energy, so counts and shares are approximate.", "A shell's centre is the mean energy of the middle 80% of its filled states, over all its element's atoms, and its marks are the means around their 10% and 90% points. Its count includes its share of the bonds, so a formally empty shell has one too.", "In our tests against measurement (in arXiv:1505.05245 and arXiv:2007.11150), r²SCAN put the d states of Zn and Cd 1.6 to 3.2 eV too high.", "Energies are from the Fermi level, and states are counted down to −12 eV, or −17 for Zn 3d. A shell may have gaps between its marks, so its centre is a mean and needn't be a level. Weight in a distant band can pull a mark far out, and the centre too.", "Densities of states are of both spins, and are converged to about 5%, except beside narrow peaks and in dips. Those at the Fermi level are averaged over about 0.1 eV, so beside a steep edge they take in its tail.", "These states are calculated without spin–orbit coupling, which would split Pt 5d."], "caution": "Some of these results are doubtful; see the notes after them.", "values": {"filled_shells": {"Rh 4d": {"electrons_per_atom": 8.8, "centre_eV": -2.31, "lower_mark_eV": -5.0, "upper_mark_eV": -1.0}, "Pt 5d": {"electrons_per_atom": 9.3, "centre_eV": -3.64, "lower_mark_eV": -6.2, "upper_mark_eV": -1.7}, "Zn 3d": {"electrons_per_atom": 10.0, "centre_eV": -7.68, "lower_mark_eV": -8.3, "upper_mark_eV": -7.0}}, "states_at_the_fermi_level_per_eV_per_atom": 0.32, "mean_states_per_eV_per_atom_in_ranges_from_the_fermi_level": {"−1.5 to 0 eV": 0.45, "−0.3 to 0 eV": 0.31, "0 to 0.3 eV": 0.34, "0 to 1.5 eV": 0.29}, "shares_at_the_fermi_level_percent": {"Rh 4d": 20, "Pt 5d": 8, "Zn 3d": 2, "the rest": 70}, "states_at_the_fermi_level_per_eV_per_atom_of_its_element": {"Rh 4d": 0.51, "Pt 5d": 0.2, "Zn 3d": 0.009}}, "structure": {"cell": {"a": 5.711, "b": 7.317, "c": 10.676}, "sites": [["Rh", "4a", 0, 0, 0], ["Pt", "4b", 0, 0, 0.5], ["Zn", "8i", 0, 0, 0.2478], ["Zn", "16j", 0.25, 0.25, 0.1212]], "relaxed_in": "r²SCAN", "starting_structure": "a calculated one from the Alexandria database"}, "ground_state": {"method": "r²SCAN", "program": "our DFT code", "energy_above_hull_meV_per_atom": 98, "magnetic_order": "none"}, "notes_on_the_results": {"notes": ["Within 1.5 eV of the Fermi level the density of states, per eV and atom and averaged over about 0.1 eV, is highest (0.83) at the lower end of that range. Within 1.5 eV of the Fermi level it is lowest (0.25) at +1.10 eV.", "The rest of the states lies in shells that aren't named, such as most elements' outer s, or in no orbital, as between the atoms. At the Fermi level it is so large that the named shells are a poor description. Most metals' empty p shells aren't projected on, so their neighbours' counts and shares take in part of that weight."]}, "run_times": {"this_property": ["Our DFT code, r²SCAN single point with density of states (8 atoms, 9×9×9 k-mesh, 16×16×16 k-mesh for the density of states): 45 s on 16 vCPUs (Intel Xeon)."]}}